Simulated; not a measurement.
{"formula": "AgCd2InSe4", "space_group": "I-42m", "property": "point defect", "of": {"defect": "Sr on Ag's site"}, "method": {"name": "r²SCAN+rVV10 supercell at one k-point, searched from several starting structures in PBEsol, corrected for its size, and set against HSE06's band edges", "program": "VASP 6.6.1, with our DFT code for the band edges and the permittivity, and pydefect 0.10.1 for the correction", "known_error": "Twenty donors' levels were 0.15 eV from measured ones on average, but the seven deeper than 0.1 eV were 0.4 off and the worst 1.4; formation energies were 0.5 eV off for Schottky and Frenkel pairs, nearly all in halides, and a like calculation of neutral oxygen vacancies was 0.8 eV off."}, "notes": ["Charges from +1 to −1 were calculated, in a supercell of 48 atoms whose images lie 11.4 Å apart. There, at one mean-value k-point, away from Γ, VASP relaxed eight defect structures with PBEsol, and then, with r²SCAN+rVV10, the best at each charge that the defect held. A relaxation stops, often at its first step in the second functional, once it is predicted to gain under 4 meV more in the first or 8 meV in the second, and that gain is counted. One that runs out of steps may have up to 50 meV left. The size correction (after Kumagai and Oba) uses a static permittivity of 10.4 to 10.6 by axis.", "Only the nearest neighbours are listed, so longer bonds may be left out.", "The remaining notes are on the crystal's structure and ground state.", "r²SCAN+rVV10 puts Cu's and Ag's filled d levels too high, so such a compound's gap is typically 0.6 to 1.1 eV too narrow, and can close."], "caution": "Some of these results are doubtful; see the notes after them.", "structure": {"cell": {"a": 6.115, "c": 11.978}, "sites": [["Ag", "2a", 0, 0, 0], ["Cd", "4d", 0, 0.5, 0.25], ["In", "2b", 0, 0, 0.5], ["Se", "8i", 0.2468, 0.2468, 0.3769]], "relaxed_in": "r²SCAN+rVV10", "starting_structure": "a calculated one from the Alexandria database"}, "values": {"host_band_gap_eV": 1.19, "stable_charges": [1, 0], "transition_levels": [{"charges": "+1/0", "above_valence_band_eV": 1.18, "below_conduction_band_eV": 0.01, "kind": "shallow donor"}], "formation_energy_with_fermi_level_at_valence_band_top_eV": {"+1": 0.42, "0": 1.6}, "formation_energy_with_fermi_level_in_mid_gap_eV": 1.01, "growth_for_these_energies": {"favours_the_defect": "most", "chemical_potentials_from_elements_at_0_K_eV": {"Sr": -4.45, "Ag": 0.0}, "in_equilibrium_with": ["elemental Ag", "solid CdSe from the Materials Project", "solid SrIn₂Se₄ from the Materials Project"]}}, "ground_state": {"method": "r²SCAN+rVV10", "program": "our DFT code", "energy_above_hull_meV_per_atom": 1, "magnetic_order": "none"}, "notes_on_the_results": {"notes": ["Aligned by the mean electrostatic potential, HSE06's valence-band top lies 0.32 eV below r²SCAN+rVV10's, and its conduction-band bottom 0.24 eV above r²SCAN+rVV10's, whose gap is 0.63 eV with the supercell's settings. Unless it is said below, a deep level stays put while those edges move, so its depth changes by that edge's shift.", "The level (+1/0) is shallow: no deeper state of its electron was found by a search that began in PBEsol, and a hydrogen-like model with a calculated band mass of 0.1 free-electron masses binds it by roughly 0.013 eV.", "At a charge of +1, it has 4 Se at 2.92 Å, where Ag had 4 Se at 2.64 Å.", "These energies put the crystal 1 meV per atom above its competing phases of other formulas, which is within the functional's error, so it is taken as level with them, which narrows the chemical potentials' range or fixes them.", "At a charge of −1 the extra electrons spread widely from each of the search's usual starting structures that settled in PBEsol, whose conduction band lies too low. So four distorted starting structures were relaxed again at a k-point where that band lies 0.62 eV higher. None gave a settled structure with those electrons localised in the gap. A DX centre isn't ruled out."]}, "run_times": {"this_property": ["Our DFT code, r²SCAN single point, 2 runs (8 atoms): 6 s (75 k-points) and 12 s (200 k-points) on 4 vCPUs (Intel Xeon 6975P-C).", "Our DFT code, r²SCAN single point with band energies, 3 runs (8 atoms): from 8 s (75 k-points, bands at 4 k-points) to 14 s (5×5×5 k-mesh, bands at 70 k-points) on 4 vCPUs, summing to 31 s.", "Our DFT code, HSE06 single point (8 atoms, 75 k-points): 36 s on 16 vCPUs (AMD EPYC).", "Our DFT code, r²SCAN DFPT Γ-point phonons, permittivity and Born charges with their ground state (8 atoms, 200 k-points, further k-points of its own for the field's response): 4.3 min on 4 vCPUs (Intel Xeon 6975P-C).", "pydefect, finite-size charge corrections, 8 runs: 2 to 3 s each on 4 vCPUs, summing to 18 s.", "Its runs, timed or not, include those on the perfect crystal, and any on an element, but not those behind its hull of competing phases."]}}